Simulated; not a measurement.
{"formula": "SrMgSn", "space_group": "P6_3/mmc", "property": "band gap", "method": {"name": "HSE06, without phonons or spin–orbit coupling, but for the values that name the coupling", "program": "dft", "known_error": "In our tests HSE06 closed several narrow gaps, of up to 0.3 eV, and an optical one of 0.75 eV. A zero can also be false where the real crystal has a lower symmetry."}, "values": {"band_gap_eV": 0.0, "band_gap_with_spin_orbit_eV": 0.0}, "structure": {"cell": {"a": 4.943, "c": 8.663}, "sites": [["Sr", "2a", 0, 0, 0], ["Mg", "2c", "1/3", "2/3", 0.25], ["Sn", "2d", "1/3", "2/3", 0.75]], "relaxed_in": "r²SCAN", "starting_structure": "a calculated one from the Open Quantum Materials Database"}, "ground_state": {"method": "r²SCAN", "program": "dft", "energy_above_hull_meV_per_atom": 59, "band_gap_eV": 0.0, "band_gap_with_spin_orbit_eV": 0.0, "magnetic_order": "none"}, "notes_on_the_results": {"notes": ["The valence and conduction bands overlap, by at least 0.50 eV.", "When HSE06 is made self-consistent with spin–orbit coupling, any gap is still under 0.05 eV.", "The remaining notes are on the crystal's structure and ground state.", "The crystal lies 59 meV per atom above another structure of this formula, a measured one (COD 1523525) in space group Pnma."]}, "run_times": {"this_property": ["HSE06 single point (6 atoms, 144 k-points): 14 s on 16 vCPUs (Intel Xeon).", "HSE06+SOC single point (6 atoms, 144 k-points): 2.3 min on 16 vCPUs (Intel Xeon).", "Together these used 41 vCPU-minutes."]}}